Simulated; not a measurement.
{"formula": "CeCr4Al8", "space_group": "I4/mmm", "property": "surface energy and work function", "of": {"face": "(1 1 0)", "terminations": ["2 Cr, with 2 Al at 0.96 Å beneath it as cut", "2 Al, with 2 Al at 0.80 Å and CeCr2 at 2.26 Å beneath it as cut"]}, "method": {"name": "r²SCAN on a slab", "program": "dft", "known_error": "In our r²SCAN tests on four faces of Fe and Ni, work functions were 0.25 to 1.0 eV too low, and Fe's mean surface energy matched measurement; other magnets' are untested."}, "notes": ["The slab was started in the crystal's magnetic order, and no other was tried at the face.", "Its f electrons can settle in other orbitals than the crystal's, which isn't checked directly. In our tests that moved a metal's surface energy by about 0.1 J/m², and made an oxide's far too high.", "The surface stress is rough: in our test on one face of a metal, it went from 0.8 to 1.9 N/m with the mesh and the thickness.", "The moments are sizes, for each element's outermost atoms, however deep those lie. Each is within a sphere whose radius is about 0.4 of its atom's shortest bond, so a change in that bond at the face changes the value by that alone.", "The slab's two sides differ, so its energy and stress are their means, and any pair of numbers is in the order of the terminations.", "The slab is bare and stoichiometric. A learned potential (PET-OMat) chose its cut and starting positions, from which r²SCAN relaxed it, with its middle held. A reconstruction may have been missed, and no other thickness was tried.", "The remaining notes are on the crystal's structure and ground state.", "r²SCAN leaves the 4f electron of trivalent Ce at the Fermi level, which can make an insulator a metal. A partly filled 4f shell has several states in r²SCAN, and a calculation can end in one that is up to 0.1 eV per atom above the lowest. r²SCAN puts the magnetic metals Cr, Fe and Co too low in energy beside many of their compounds, so one that has been made can seem unstable, most of all where that element is among its competing phases.", "r²SCAN can give a metal moments that are too large, or that the real one lacks, and can choose the wrong order."], "caution": "Some of these results are doubtful; see the notes after them.", "structure": {"cell": {"a": 9.099, "c": 5.206}, "sites": [["Ce", "2a", 0, 0, 0], ["Cr", "8f", 0.25, 0.25, 0.25], ["Al", "8i", 0.3508, 0, 0], ["Al", "8j", 0.2739, 0.5, 0]], "relaxed_in": "r²SCAN", "starting_structure": "a calculated one from the Materials Project", "slab": {"atoms": 52, "thickness_A": 12.9, "surface_cell": {"a": 5.21, "b": 12.87, "gamma": 90.0}}}, "values": {"mean_surface_energy_J_per_m2": 1.72, "work_function_eV": [4.04, 4.5], "mean_tensile_surface_stress_averaged_over_directions_N_per_m": 1.0, "outer_atoms_move_out_from_slab_middle_A": [{"Cr": -0.12}, {"Al": -0.03}], "moment_within_spheres_of_topmost_atoms_μB": [{"Cr": 3.42, "Ce": 0.85}, {"Cr": 2.95, "Ce": 0.92}], "their_moment_within_spheres_in_the_crystal_μB": [{"Cr": 2.95, "Ce": 0.91}, {"Cr": 2.95, "Ce": 0.91}]}, "ground_state": {"method": "r²SCAN", "program": "dft", "energy_above_hull_meV_per_atom": 5, "magnetic_order": "antiferromagnetic"}, "notes_on_the_results": {"notes": ["Those differ slightly, which adds to the error of any difference between the runs, and can by itself fail a check.", "The cut breaks 29.9 Al–Al (2.72 to 3.23 Å), 23.9 Cr–Al (2.63 to 2.78 Å) and 6.0 Ce–Cr (3.46 to 3.48 Å) bonds per nm², for the two new faces together.", "Another cut of this face gives 1.74 J/m².", "The remaining notes are on the crystal's structure and ground state.", "In its magnetic order, a distortion shifts atoms by up to 0.03 Å, which is averaged out in the structure that is given."]}, "run_times": {"this_property": ["The learned potential PET-OMat, first guess at the structure, which DFT may not use (26 atoms): 7 s on 4 vCPUs (AMD EPYC).", "The learned potential PET-OMat, screening and relaxations of candidate slabs, 4 runs: from 48 s (at most 96 atoms, 1 face) to 3.5 min (at most 197 atoms, 6 faces) on 16 vCPUs, summing to 7.5 min.", "r²SCAN relaxation in a fixed cell, with its SCF unconverged, 4 runs (spin-polarised, cell with vacuum): from 42 min (52 atoms, 21 k-points) to 1.8 h (78 atoms, 16 k-points) on 16 vCPUs (Intel Xeon), summing to 4.7 h.", "r²SCAN relaxation in a fixed cell, 4 runs (spin-polarised, cell with vacuum): from 77 min (52 atoms, 21 k-points, 5 steps) to 3.8 h (78 atoms, 16 k-points, 6 steps) on 32 vCPUs (Intel Xeon), summing to 10 h.", "r²SCAN relaxation in a fixed cell (52 atoms, 21 k-points, spin-polarised, cell with vacuum, 5 steps): 61 min on 16 vCPUs (Intel Xeon).", "r²SCAN single point, with its SCF unconverged, 5 runs (spin-polarised, cell with vacuum): from 21 min (52 atoms, 55 k-points) to 6.9 h (78 atoms, 36 k-points) on 16 vCPUs, summing to 12 h.", "r²SCAN single point, with its SCF unconverged (78 atoms, 36 k-points, spin-polarised, cell with vacuum): 66 min on 32 vCPUs (Intel Xeon).", "r²SCAN single point, 4 runs (spin-polarised, cell with vacuum): from 58 min (52 atoms, 55 k-points) to 2.3 h (78 atoms, 36 k-points) on 32 vCPUs (Intel Xeon), summing to 5.6 h.", "r²SCAN single point, 3 runs (26 atoms, spin-polarised): from 70 s (540 k-points) to 2.4 min (605 k-points) on 16 vCPUs, summing to 5.9 min.", "r²SCAN single point, out of memory (78 atoms, 36 k-points, spin-polarised, cell with vacuum): 3 s on 32 vCPUs (Intel Xeon).", "Together these used 827 vCPU-hours.", "These runs were for 5 cuts of its faces together."]}}